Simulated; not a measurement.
{"title": "Later ligand exchange, on AlN(10-10), with one NH₂ on each top Al and one H on each top N: first AlMe₃ monomer binds at N–H and loses Me as CH₄; and in this step the grafted group loses Me as CH₄ to another N–H", "sort": "later ligand exchange", "process": "Steps of this sort occur in a precursor's half-cycle of atomic layer deposition. These molecules and this surface are one of many combinations that were calculated for comparison, and need not be a working process.", "equation": "N–H* + N–AlMe₂* → (N)₂AlMe* + CH₄", "notation": "A star marks what is bound to the surface. The atoms before a grafted atom count the surface's hydrogens that its ligands have taken, and it may be bonded to more. Me is methyl.", "surface": "AlN(10-10), with one NH₂ on each top Al and one H on each top N, carrying the product of N–H* + AlMe₃ → N–AlMe₂* + CH₄. Its Al atom is bonded to one N and one NH₂ of the face's own", "molecules": ["AlMe₃, trimethylaluminium (TMA)", "CH₄, methane"], "series": [{"series": "on several surfaces: first AlMe₃ monomer binds at X–H and loses Me as CH₄; and in this step the grafted group loses Me as CH₄ to another X–H", "what_changes": "the surface", "here": "AlN(10-10), with one NH₂ on each top Al and one H on each top N"}, {"series": "on AlN(10-10), with one NH₂ on each top Al and one H on each top N: first AlL₃ binds at N–H and loses L as HL; and in this step the grafted group loses L as HL to another N–H", "what_changes": "the ligand L", "here": "Me"}, {"series": "on AlN(10-10), with one NH₂ on each top Al and one H on each top N: first a precursor of Al binds at N–H and loses Me as CH₄; and in this step the grafted group loses Me as CH₄ to another N–H", "what_changes": "the rest of the precursor", "here": "AlMe₃ monomer"}, {"series": "on AlN(10-10), with one NH₂ on each top Al and one H on each top N: AlMe₃ monomer loses one Me after another, the first as it arrives from the gas", "what_changes": "the number of ligands already lost", "here": 1}], "method": {"slab": "The slab was cut from the bulk crystal, with 4 bilayers and the same ending on its back. That and the lowest 2 bilayers are held. The best arrangements from annealing with the learned potential PET-MAD-S were at most 0.01 eV lower in DFT. The cell has r²SCAN+rVV10's own lattice constants. For this record DFT relaxed all but the 72 held atoms of the slab's 152 (Al₄₉C₂H₄₁N₆₀), in a periodic cell of 10.56 by 9.95 Å at 118° (0.93 nm²) that is 30 Å high.", "dft": "Plane-wave PAW DFT in our DFT code, with a cutoff of 510 eV (around which the plane waves fade out), the Γ point alone, Gaussian smearing of 0.01 eV and a dipole correction. Each gas is one molecule in a box, at the same cutoff. Structures were converged on r²SCAN+rVV10's own forces, to 0.03 eV/Å unless a doubt says otherwise, by our optimiser, in which a learned potential only chooses the next point. Each energy is then a single point with a search for lower electronic states, magnetic ones included. The values in HSE06-D3(BJ), rev-vdW-DF2, RPBE and ωB97M-V are such single points on r²SCAN+rVV10's structures, and not those methods' own minima or saddles. RPBE has no dispersion term, so can put a state that dispersion binds, as it does a large adsorbed molecule, far too high.", "search": "Paths were searched with the potential PET-MAD (PET-MAD-S 1.6, learned from r²SCAN without spin), with D3(BJ) added. From 22 choices of reacting atoms it relaxed 211 poses with the bonds half made, tried to climb from 32 of them to saddles, and drove the bonds from 20 other starts, and found 40 paths, repeats included. The choices were of these sorts: at an NH₂ bonded to two Al, with that group's own hydrogen; at an NH₂ bonded to one Al, with that group's own hydrogen; at an NH bonded to three Al, with that group's own hydrogen; at an NH₂ bonded to two Al, with the proton of a neighbour, an NH₂ bonded to one Al; at an NH₂ bonded to one Al, with the proton of a neighbour, an NH₂ bonded to one Al; at an NH bonded to three Al, with the proton of a neighbour, an NH₂ bonded to one Al; at an NH₂ bonded to two Al, with the proton of a neighbour, an NH bonded to three Al; at an NH₂ bonded to one Al, with the proton of a neighbour, an NH bonded to three Al. A second learned potential made 168 further searches for saddles. The path that is given began as the second potential's proposal. 7 of the lowest paths were then tried in DFT. The record gives one that runs downhill from the gas if there is one, and otherwise the lowest, preferring those without side reactions. Each saddle has a negative curvature in DFT, and was followed down on both sides. A lower path, or another reaction altogether, may exist.", "zero_point_terms": "They are harmonic, from the vibrations of 18 atoms at and around the reacting bonds, with all the others held. Each is for r²SCAN+rVV10's own states, and needn't suit a method whose value is between others."}, "known_errors": ["This sort of step missed our check against measurements. Against 4 measured apparent activation energies, of silanes with silica's OH and of water with Al–CH₃, with zero-point terms added, r²SCAN+rVV10 was off by 0.27 eV on average (31% of their mean size), and too low in 2. On the same structures the error was 0.26 eV (30%) in HSE06-D3(BJ), 0.28 eV (33%) in rev-vdW-DF2, 0.48 eV (56%) in RPBE. Of 5 differences over 0.3 eV between those cases, r²SCAN+rVV10 had the right sign in 3, and was off by 0.45 eV (55%) on average. One reference was measured in supercritical CO₂, and one is our slope through two measured rates. No barrier of a metal precursor, or on a nitride, was checked. As a rough test of energies, one molecule's ligand exchanges in r²SCAN+rVV10 released this share of a whole cycle's measured heat, which includes the film's condensation: 72% for Al₂O₃.", "In 97 random steps of this kind, searched with one potential, a second search with twice the tries found a path more than 0.1 eV lower, or one with no barrier, in 16, where barriers averaged 0.9 eV. Three slower ones hadn't ended, and neither search can find a mechanism that wasn't among its routes.", "On our structures, mostly of non-metals, VASP's single points repeated 133 of r²SCAN+rVV10's barriers to 0.008 eV on average (1% of their mean size), and 159 reaction energies to 0.012 eV (1%). A finer k-mesh moved such values by under 0.01 eV on average (under 1%), and by 0.17 eV at most.", "Energies are electronic ones, extrapolated to no smearing, with no zero-point, thermal or entropy terms and no spin–orbit coupling. They hold for this slab and coverage, and the slab's size wasn't varied for this case."], "doubts": ["Some of these results are doubtful; see the notes after them."], "reacting_bonds": {"site_and_mechanism": "at an NH₂ bonded to two Al, with the proton of a neighbour, an NH₂ bonded to one Al", "bonds_to_form": ["H110–C149"], "bonds_to_break": ["N109–H110", "Al144–C149"], "pairs_that_the_search_drew_together": ["H104–N109"], "bonds_free_to_break_or_stay": ["N103–H104"]}, "outcome": "One saddle was found on the path.", "values": [{"quantity": "barrier", "definition": "The energy of the saddle less that of the surface before the step. The path itself starts 0.68 eV above the latter, and no barrier between those two was calculated.", "eV": {"r²SCAN+rVV10": 1.55, "HSE06-D3(BJ)": 1.63, "rev-vdW-DF2": 1.49, "RPBE": 1.51, "ωB97M-V": 1.71}, "agreement": "The slab's 4 methods with dispersion span 0.22 eV, or 14% of r²SCAN+rVV10's value.", "zero_point_term_to_add_eV": {"r²SCAN+rVV10": -0.13}}, {"quantity": "reverse barrier", "definition": "The energy of the saddle less that of the path's end.", "eV": {"r²SCAN+rVV10": 0.97, "HSE06-D3(BJ)": 1.02, "rev-vdW-DF2": 1.06, "RPBE": 1.42, "ωB97M-V": 1.13}, "agreement": "The slab's 4 methods with dispersion span 0.16 eV, or 16% of r²SCAN+rVV10's value.", "zero_point_term_to_add_eV": {"r²SCAN+rVV10": -0.08}}, {"quantity": "reaction energy", "definition": "The energy of the products apart less that of the surface before the step. It's negative where the step releases energy. The surface after was relaxed from this path's end, and may not be in its lowest form.", "eV": {"r²SCAN+rVV10": 0.71, "HSE06-D3(BJ)": 0.76, "rev-vdW-DF2": 0.53, "RPBE": -0.06, "ωB97M-V": 0.72}, "agreement": "The slab's 4 methods with dispersion agree on the sign, and span 0.23 eV, or 32% of r²SCAN+rVV10's value. RPBE, without dispersion, has the opposite sign to r²SCAN+rVV10.", "zero_point_term_to_add_eV": {"r²SCAN+rVV10": -0.1}}, {"quantity": "reaction energy to the lowest product found", "definition": "The same equation's energy, to the lowest product of a separate search over sites and conformers, which a learned potential proposed and DFT relaxed. No path to that product was calculated. This case's series take this value. Its route or site, before it relaxed: at an NH₂ bonded to two Al, with the proton of a neighbour, an NH₂ bonded to one Al. In it N109 is bonded to H110, Al89 and Al144; Al144 is bonded to N103, N109, C149 and N94.", "eV": {"r²SCAN+rVV10": 0.33, "HSE06-D3(BJ)": 0.36, "rev-vdW-DF2": 0.16, "RPBE": -0.44, "ωB97M-V": 0.37}, "agreement": "The slab's 4 methods with dispersion agree on the sign, and span 0.21 eV, or 64% of r²SCAN+rVV10's value. RPBE, without dispersion, has the opposite sign to r²SCAN+rVV10."}, {"quantity": "reaction energy before anything leaves", "definition": "The energy of the path's end less that of the surface before the step.", "eV": {"r²SCAN+rVV10": 0.58, "HSE06-D3(BJ)": 0.61, "rev-vdW-DF2": 0.43, "RPBE": 0.09, "ωB97M-V": 0.58}, "agreement": "The slab's 4 methods with dispersion agree on the sign, and span 0.18 eV, or 31% of r²SCAN+rVV10's value. RPBE, without dispersion, has the same sign as r²SCAN+rVV10.", "zero_point_term_to_add_eV": {"r²SCAN+rVV10": -0.06}}, {"quantity": "desorption energy of what leaves", "definition": "The energy of the products apart less that of the path's end. It includes the surface's relaxation afterwards, and no barrier to it was searched for.", "eV": {"r²SCAN+rVV10": 0.13, "HSE06-D3(BJ)": 0.15, "rev-vdW-DF2": 0.11, "RPBE": -0.15, "ωB97M-V": 0.14}, "agreement": "The slab's 4 methods with dispersion agree on the sign, and span 0.04 eV, or 31% of r²SCAN+rVV10's value. RPBE, without dispersion, has the opposite sign to r²SCAN+rVV10.", "zero_point_term_to_add_eV": {"r²SCAN+rVV10": -0.04}}], "rate_constants": {"about": "log₁₀ of rates in s⁻¹ over one saddle at one site, by harmonic transition-state theory. Each takes its method's energies, and r²SCAN+rVV10's quantum vibrations of the atoms that the zero-point terms cover, with those under 50 cm⁻¹ raised to that. The spread is that of the methods with dispersion. It isn't the whole error, since tunnelling, other paths, anharmonic motion and the other atoms' entropy are left out. None is given where a barrier is too low for the theory, or from a molecule that the method binds by under 3kT. They haven't been checked against measurements, and aren't rates of growth or etching.", "tables": [{"of": "From the surface before the step over the saddle.", "rates": [{"celsius": 100, "log10_per_second": {"r²SCAN+rVV10": -6.3, "HSE06-D3(BJ)": -7.5, "rev-vdW-DF2": -5.6, "RPBE": -5.8, "ωB97M-V": -8.6}, "spread_in_decades": 3.0}, {"celsius": 200, "log10_per_second": {"r²SCAN+rVV10": -2.3, "HSE06-D3(BJ)": -3.2, "rev-vdW-DF2": -1.7, "RPBE": -1.9, "ωB97M-V": -4.1}, "spread_in_decades": 2.4}, {"celsius": 300, "log10_per_second": {"r²SCAN+rVV10": 0.4, "HSE06-D3(BJ)": -0.4, "rev-vdW-DF2": 0.9, "RPBE": 0.7, "ωB97M-V": -1.1}, "spread_in_decades": 2.0}, {"celsius": 400, "log10_per_second": {"r²SCAN+rVV10": 2.3, "HSE06-D3(BJ)": 1.6, "rev-vdW-DF2": 2.7, "RPBE": 2.6, "ωB97M-V": 1.0}, "spread_in_decades": 1.7}]}, {"of": "Backwards from the path's end over the saddle. The molecule can desorb instead, so this doesn't rank gases by how readily they react.", "rates": [{"celsius": 100, "log10_per_second": {"r²SCAN+rVV10": null, "HSE06-D3(BJ)": -2.1, "rev-vdW-DF2": null, "RPBE": null, "ωB97M-V": -3.7}}]}]}, "states": {"about": "All of these are r²SCAN+rVV10's, unless a key names another method. An atom's number is its place in the cell, and a bonded neighbour is any atom within about 1.3 times the sum of the covalent radii, which at a saddle can be a mere contact. Energies count from the surface before the step, with any arriving gas far away. An imaginary wavenumber is from DFT's curvature along a direction that the optimiser's model gave, so its size is a lower limit. A slab's gap and edges are those of the whole thin slab at its k-points, surface states and underside included, so they aren't the material's own. Where a molecule has no bound empty level, its LUMO is a state of its box. The dipole is the whole cell's, and is positive where its positive end is on top.", "in_order": [{"state": "the surface before the step", "is": "a minimum", "energy_eV": 0.0, "lengths_Å": {"H110–C149": 2.47, "N109–H110": 1.01, "Al144–C149": 2.0, "H104–N109": 2.14, "N103–H104": 1.03}, "bonded_neighbours_Å": {"N103": "H105 1.02, H104 1.03, Al87 1.88, Al144 1.95", "H104": "N103 1.03", "N109": "H110 1.01, H111 1.01, Al89 1.82", "H110": "N109 1.01", "Al144": "N94 1.94, N103 1.95, C149 2.00, C145 2.00", "C149": "H151 1.09, H150 1.10, H152 1.10, Al144 2.00"}, "bader_charges_e": {"N103": -1.71, "H104": 0.42, "N109": -1.53, "H110": 0.36, "Al144": 2.44, "C149": -0.67}, "gap_eV": {"r²SCAN+rVV10": 4.18, "HSE06-D3(BJ)": 4.95}, "band_edges_from_the_vacuum_eV": {"r²SCAN+rVV10": {"highest_filled": -5.53, "lowest_empty": -1.35}, "HSE06-D3(BJ)": {"highest_filled": -6.18, "lowest_empty": -1.23}}, "dipole_e_Å": -0.13}, {"state": "the path's start", "is": "a minimum", "energy_eV": 0.68, "lengths_Å": {"H110–C149": 2.35, "N109–H110": 1.02, "Al144–C149": 2.03, "H104–N109": 1.02, "N103–H104": 3.03}}, {"state": "the saddle", "is": "a saddle", "energy_eV": 1.55, "lengths_Å": {"H110–C149": 1.36, "N109–H110": 1.39, "Al144–C149": 2.24, "H104–N109": 1.02, "N103–H104": 2.46}, "angles_deg": {"N109–H110–C149": 161, "Al144–C149–H110": 78}, "imaginary_wavenumber_per_cm": 1210, "bonded_neighbours_Å": {"N103": "H105 1.01, Al87 1.79, Al144 1.80", "H104": "N109 1.02", "N109": "H104 1.02, H111 1.02, Al89 1.88", "H110": "C149 1.36", "Al144": "N103 1.80, N94 1.94, C145 1.98, C149 2.24", "C149": "H152 1.09, H151 1.10, H150 1.10, H110 1.36, Al144 2.24"}, "bader_charges_e": {"N103": -1.96, "H104": 0.38, "N109": -1.46, "H110": 0.38, "Al144": 2.45, "C149": -0.57}, "gap_eV": {"r²SCAN+rVV10": 3.89, "HSE06-D3(BJ)": 4.63}, "dipole_e_Å": -0.03}, {"state": "the path's end", "is": "a minimum", "energy_eV": 0.58, "lengths_Å": {"H110–C149": 1.09, "N109–H110": 2.63, "Al144–C149": 4.05, "H104–N109": 1.02, "N103–H104": 2.12}, "bonded_neighbours_Å": {"N103": "H105 1.01, Al144 1.77, Al87 1.82", "H104": "N109 1.02", "N109": "H111 1.01, H104 1.02, Al89 1.83", "H110": "C149 1.09", "Al144": "N103 1.77, N94 1.88, C145 1.95", "C149": "H152 1.09, H150 1.09, H151 1.09, H110 1.09"}, "bader_charges_e": {"N103": -1.97, "H104": 0.39, "N109": -1.56, "H110": 0.02, "Al144": 2.4, "C149": -0.01}, "gap_eV": {"r²SCAN+rVV10": 4.05, "HSE06-D3(BJ)": 4.83}, "dipole_e_Å": 0.01}, {"state": "the surface after the step", "is": "a minimum", "lengths_Å": {"H104–N109": 1.02, "N103–H104": 2.13}, "bonded_neighbours_Å": {"N103": "H105 1.01, Al144 1.77, Al87 1.81", "H104": "N109 1.02", "N109": "H111 1.01, H104 1.02, Al89 1.83", "Al144": "N103 1.77, N94 1.87, C145 1.95"}, "bader_charges_e": {"N103": -1.97, "H104": 0.38, "N109": -1.56, "Al144": 2.41}, "gap_eV": {"r²SCAN+rVV10": 4.05, "HSE06-D3(BJ)": 4.82}, "band_edges_from_the_vacuum_eV": {"r²SCAN+rVV10": {"highest_filled": -5.28, "lowest_empty": -1.23}, "HSE06-D3(BJ)": {"highest_filled": -5.93, "lowest_empty": -1.11}}, "dipole_e_Å": 0.0}, {"state": "the leaving gas", "is": "a molecule of CH₄", "lengths_Å": {"H110–C149": 1.09}, "bonded_neighbours_Å": {"H110": "C149 1.09", "C149": "H150 1.09, H151 1.09, H152 1.09, H110 1.09"}, "bader_charges_e": {"H110": -0.01, "C149": 0.02}, "homo_lumo_gap_eV": {"r²SCAN+rVV10": 9.74, "HSE06-D3(BJ)": 10.18}}]}, "structures": {"about": "Positions in Å of the reacting groups and the atoms that hold them, with the vacuum along +z. The slab is periodic in its plane, so two bonded atoms may be printed a cell apart. The minima and saddles are r²SCAN+rVV10's.", "the path's start": "Al87 0.60 8.76 17.56; Al89 3.30 10.24 17.44; N94 2.05 6.07 17.59; N103 1.00 8.28 19.24; H104 2.84 10.61 19.83; H105 0.56 8.73 20.03; N109 3.49 9.99 19.35; H110 3.23 9.06 19.69; H111 4.46 10.30 19.61; Al144 1.80 6.64 19.49; C145 0.73 5.46 20.70; C149 3.48 6.91 20.60; H150 3.84 5.99 21.07; H151 4.39 7.42 20.28; H152 3.10 7.51 21.44", "the saddle": "Al87 0.58 8.77 17.52; Al89 3.31 10.20 17.50; N94 2.06 6.09 17.62; N103 0.84 8.28 19.22; H104 2.57 9.94 19.77; H105 0.39 8.74 20.00; N109 3.44 9.69 19.31; H110 3.42 8.37 19.75; H111 4.20 10.20 19.75; Al144 1.74 6.74 19.42; C145 0.99 5.57 20.83; C149 3.63 7.25 20.51; H150 3.69 6.17 20.38; H151 4.68 7.53 20.58; H152 3.18 7.44 21.49", "the path's end": "Al87 0.60 8.78 17.52; Al89 3.34 10.22 17.53; N94 2.02 6.05 17.59; N103 0.91 8.24 19.23; H104 2.75 9.21 19.61; H105 0.52 8.73 20.02; N109 3.57 9.69 19.27; H110 4.37 7.82 20.95; H111 3.83 10.39 19.96; Al144 1.43 6.54 19.30; C145 1.17 5.54 20.96; C149 4.44 7.31 21.90; H150 4.13 6.27 21.79; H151 5.46 7.35 22.27; H152 3.78 7.80 22.62"}, "notes_on_the_results": {"doubts": ["The path's start lies 0.68 eV above the surface before the step. No path up to it was converged, so a higher saddle may lie there.", "Another proposed path, which might be lower, came to nothing in DFT. It reacted in another way first.", "The path starts where N103–H104 parted already. No path up to there was converged, so a higher saddle may come first."]}, "run_times": ["search for the lowest product with the learned potential PET-MAD and D3(BJ), 2 runs (152 to 157 atoms): 572 to 747 s each on 16 vCPUs (AMD EPYC).", "first guesses at the step's saddles with the learned potential PET-MAD and D3(BJ), 2 runs (152 to 157 atoms): 488 to 606 s each on 16 vCPUs (AMD EPYC, Intel Xeon).", "relaxations with a learned potential, and not DFT, 2 runs (147 to 152 atoms): 18 to 60 s each on one shared H100.", "checks of the proposed structures with the learned potential PET-MAD and D3(BJ), 3 runs (152 to 157 atoms): 46 to 121 s each on 8 vCPUs (AMD EPYC, Intel Xeon).", "r²SCAN+rVV10 relaxation in our DFT code, with the learned potential PET-MAD choosing the steps, 11 runs (144 to 152 atoms): 26 to 351 s each on 16 vCPUs (AMD EPYC, Intel Xeon).", "r²SCAN+rVV10 single point in our DFT code, with a search for lower electronic states, 15 runs (144 to 152 atoms): 31 to 151 s each on 16 vCPUs (AMD EPYC).", "r²SCAN+rVV10 relaxation of a molecule in our DFT code, with the learned potential PET-MAD choosing the steps, 3 runs (5 to 13 atoms): 18 to 24 s each on 8 vCPUs (AMD EPYC, Intel Xeon).", "r²SCAN+rVV10 single point of a molecule in our DFT code, with a search for lower electronic states, 3 runs (5 to 13 atoms): 19 to 33 s each on 8 vCPUs (AMD EPYC).", "search for the step's paths with the learned potential PET-MAD and D3(BJ) (152 atoms): 4,140 s on 16 vCPUs (AMD EPYC).", "searches for saddles and their ends with a learned potential, and not DFT, 3 runs (152 atoms): 21 to 165 s each on one shared H100.", "turning groups about their bonds, with no energies: 5 s on 4 vCPUs (AMD EPYC).", "r²SCAN+rVV10 search for saddles and their ends in our DFT code, with the learned potential PET-MAD choosing the steps (152 atoms): 3,419 s on 16 vCPUs (AMD EPYC).", "rev-vdW-DF2 single point in our DFT code, with a search for lower electronic states, 2 runs (147 to 152 atoms): 35 to 37 s each on 16 vCPUs (AMD EPYC).", "RPBE single point in our DFT code, with a search for lower electronic states, 2 runs (147 to 152 atoms): 24 to 25 s each on 16 vCPUs (AMD EPYC).", "HSE06-D3(BJ) single point in our DFT code, with a search for lower electronic states, 2 runs (147 to 152 atoms): 11 to 15 s each on one H200.", "ωB97M-V single point in our DFT code, with a search for lower electronic states, 2 runs (147 to 152 atoms): 22 to 25 s each on one H200.", "rev-vdW-DF2 single point of a molecule in our DFT code, with a search for lower electronic states (5 atoms): 15 s on 8 vCPUs (AMD EPYC).", "RPBE single point of a molecule in our DFT code, with a search for lower electronic states (5 atoms): 10 s on 8 vCPUs (AMD EPYC).", "HSE06-D3(BJ) single point of a molecule in our DFT code, with a search for lower electronic states (5 atoms): 17 s on 8 vCPUs (AMD EPYC).", "ωB97M-V single point of a molecule in our DFT code, with a search for lower electronic states (5 atoms): 61 s on 8 vCPUs (AMD EPYC).", "rev-vdW-DF2 single points on 3 structures in our DFT code, with a search for lower electronic states (152 atoms): 120 s on 16 vCPUs (AMD EPYC).", "RPBE single points on 3 structures in our DFT code, with a search for lower electronic states (152 atoms): 89 s on 16 vCPUs (AMD EPYC).", "HSE06-D3(BJ) single points on 3 structures in our DFT code, with a search for lower electronic states (152 atoms): 30 s on one H200.", "ωB97M-V single points on 3 structures in our DFT code, with a search for lower electronic states (152 atoms): 77 s on one H100.", "r²SCAN+rVV10 force constants by finite differences in our DFT code, 4 runs (147 to 152 atoms): 469 to 823 s each on 16 vCPUs (AMD EPYC).", "r²SCAN+rVV10 force constants by finite differences in our DFT code (5 atoms): 91 s on 8 vCPUs (AMD EPYC)."]}